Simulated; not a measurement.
{"formula": "Ca4Ni2CuC5", "space_group": "C2/m", "property": "Bader charges", "method": {"name": "r²SCAN, with Bader's analysis of the density", "program": "our DFT code", "known_error": "In our tests on over 100 crystals, our DFT code's and VASP's mean charges of an element differed by 0.01 e in the median, and by about 0.3 e at most, in perchlorates, where our DFT code's match a calculation with all the electrons."}, "notes": ["Sites are numbered by element in the order of the structure's list, and are given only where an element's atoms differ by 0.05 e or more.", "A Bader charge is not an oxidation state: in a salt it's usually smaller, and in an alloy it also counts how the atoms share the space.", "Our own script averages the atoms' charges, and gives any maximum of the density on a bond between two like atoms of a non-metal or metalloid to those atoms.", "Electrons between the atoms, as in an electride, count as an atom's unless the density has a maximum there."], "values": {"mean_charges_e": {"Ca": 1.44, "Ni": -0.32, "Cu": 0.06, "C": -1.04}, "charges_of_unlike_sites_e": {"C1": -1.37, "C2": -0.9, "C3": -1.0}, "mean_basin_volumes_Å3": {"Ca": 13.9, "Ni": 19.7, "Cu": 17.9, "C": 15.3}}, "structure": {"cell": {"a": 11.11, "b": 3.821, "c": 9.702, "beta": 113.03}, "sites": [["Ca", "4i", 0.1011, 0, 0.3989], ["Ca", "4i", 0.2532, 0, 0.835], ["Ni", "4i", 0.4575, 0, 0.1623], ["Cu", "2a", 0, 0, 0], ["C", "2b", 0, 0.5, 0], ["C", "4i", 0.3259, 0, 0.3876], ["C", "4i", 0.3966, 0, 0.3086]], "relaxed_in": "r²SCAN", "starting_structure": "a calculated one, made by putting other elements into a structure from the Materials Project or the Crystallography Open Database and relaxing it with the learned potential PET-OMat"}, "ground_state": {"method": "r²SCAN", "program": "our DFT code", "energy_above_hull_meV_per_atom": 24, "magnetic_order": "none"}, "run_times": {"this_property": ["Our DFT code, r²SCAN single point with Bader charges (12 atoms, 540 k-points): 26 s on 16 vCPUs (AMD EPYC)."]}}